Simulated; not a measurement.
{"formula": "CsAg2NbBr8", "space_group": "P-1", "property": "relaxed structure and formation energy", "method": {"name": "r²SCAN+rVV10", "program": "dft"}, "notes": ["The hull is built from a list of measured and predicted phases of these elements, in the same method. Most of those were relaxed by a learned potential and then loosely by DFT, which in a few left the potential's cell as it was.", "In our tests the cohesive energies of 22 transition metals missed by 0.4 eV per atom on average, and a compound carries its elements' errors in proportion.", "A label such as Br1 counts that element's sites, in the structure's order.", "Our list of phases has no other structure of this formula, so none was compared.", "r²SCAN+rVV10 puts Cu's and Ag's filled d levels too high, so such a compound's gap is typically 1 to 2 eV too narrow, and can close."], "caution": "Some of these results are doubtful; see the notes after them.", "structure": {"cell": {"a": 6.545, "b": 7.416, "c": 8.685, "alpha": 105.88, "beta": 99.84, "gamma": 87.73}, "sites": [["Cs", "1a", 0, 0, 0], ["Ag", "2i", 0.4606, 0.5107, 0.1843], ["Nb", "1g", 0, 0.5, 0.5], ["Br", "2i", 0.0392, 0.5176, 0.2152], ["Br", "2i", 0.1923, 0.8051, 0.6184], ["Br", "2i", 0.3342, 0.3162, 0.5181], ["Br", "2i", 0.519, 0.7901, 0.055]], "relaxed_in": "r²SCAN+rVV10", "before_relaxation": {"source": "a calculated one from the Alexandria database", "space_group": "P-1", "cell": {"a": 6.73, "b": 8.091, "c": 9.187, "alpha": 107.21, "beta": 96.77, "gamma": 91.06}, "sites": [["Cs", "1a", 0, 0, 0], ["Ag", "2i", 0.4835, 0.5266, 0.1677], ["Nb", "1g", 0, 0.5, 0.5], ["Br", "2i", 0.0822, 0.4909, 0.2301], ["Br", "2i", 0.1906, 0.7902, 0.6123], ["Br", "2i", 0.3183, 0.3429, 0.5444], ["Br", "2i", 0.4954, 0.7832, 0.0368]]}}, "values": {"formation_energy_eV_per_atom": -0.952, "energy_above_hull_meV_per_atom": 79, "cohesive_energy_eV_per_atom": 3.1, "band_gap_eV": 0.25, "gap_is_direct": true, "least_direct_gap_eV": 0.25, "density_g_per_cm3": 4.49, "volume_Å3_per_atom": 33.29, "magnetic_order": "none", "dimensions_of_bonding": 3, "is_polar": false, "nearest_neighbours_Å": {"Nb–Br": 2.5, "Ag–Br": 2.62, "Cs–Br": 3.65}, "neighbours": {"Cs": "10 Br (8 at 3.65 to 3.78 and 2 at 4.45 Å) [2 more Br at 4.67 Å]", "Ag": "4 Br at 2.62 to 2.81 Å [AgBr₄, with angles of 95 to 140°]", "Nb": "6 Br (2 at 2.50, 2 at 2.54 and 2 at 2.57 Å) [NbBr₆ octahedron]", "Br1": "1 Nb at 2.57 Å, 1 Ag at 2.81 Å (Nb–Br–Ag 111°) and 2 Cs at 3.78 and 4.45 Å", "Br2": "1 Nb at 2.50 Å and 1 Cs at 3.65 Å", "Br3": "1 Nb at 2.54 Å and 1 Ag at 2.70 Å (Nb–Br–Ag 103°)", "Br4": "2 Ag at 2.62 and 2.68 Å (77° apart) and 2 Cs at 3.69 and 3.72 Å"}, "shortest_distances_of_other_pairs_Å": {"Ag–Ag": 3.29}, "lowest_mixture_of_other_formulas": [{"formula": "CsNbBr6", "space_group": "C2/c", "share_of_atoms": 0.667, "formation_energy_eV_per_atom": -1.329, "structure_is_from": "Alexandria"}, {"formula": "AgBr", "space_group": "Fm-3m", "share_of_atoms": 0.333, "formation_energy_eV_per_atom": -0.436, "structure_is_from": "the Materials Project"}], "energy_above_that_mixture_meV_per_atom": 79}, "notes_on_the_results": {"notes": ["DFT reaches this structure both by itself and after a learned potential has taken the relaxation's first steps. No distortion of lower symmetry was looked for, except any that an order of spins or orbitals brings, so the crystal may be unstable against one.", "With a gap as narrow as this crystal's, r²SCAN+rVV10 can put the wrong valley lowest, as it does in Ge.", "Through its 4 Br, Ag shares an edge with 1 Ag, and corners with 2 Nb. Through its 6 Br, Nb shares corners with 4 Ag. That count leaves out Cs.", "The formation energy is relative to bcc Cs, fcc Ag, bcc Nb and solid Br₂.", "No lower state came from starting with parallel or opposed spins.", "The band gap is direct, at the zone-boundary point k = (0.5, 0, −0.5). Here k is in the reciprocal axes of the conventional cell."], "on_the_method": {"known_error": "On compounds with a large volume per atom in our tests, it missed measured formation enthalpies by 0.06 eV per atom and volumes by 1.7% on average. Its competing phases and elements may have used any of our builds. Put on one zero, their energies agreed within 0.13 meV per atom in nine of ten, but about one magnetic run in fifty ended in another state."}}, "run_times": {"relaxation_and_ground_state": ["The learned potential PET-MAD, first guess at the structure, which DFT may not use (12 atoms): 14 s on 4 vCPUs (AMD EPYC).", "r²SCAN+rVV10 single point, 17 runs: from 5 s (12 atoms, 36 k-points, spin-polarised, light settings) to 31 s (24 atoms, 24 k-points, spin-polarised, light settings) on 16 vCPUs, summing to 4.0 min.", "r²SCAN+rVV10 single point, 5 runs (12 atoms, light settings): from 12 s to 31 s (both of those: 36 k-points) on 4 vCPUs (Intel Xeon), summing to 1.7 min.", "r²SCAN+rVV10 relaxation, 4 runs (12 atoms): from 4 s (30 k-points, 2 steps) to 25 s (48 k-points, 10 steps) on 16 vCPUs, summing to 53 s.", "r²SCAN+rVV10 single point with band energies, 2 runs (12 atoms, 60 k-points): 9 s (bands at 195 k-points) and 14 s (bands at 7 k-points) on 16 vCPUs.", "Together these used 93 vCPU-minutes."]}}